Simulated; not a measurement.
{"formula": "Li4PdGaO6", "space_group": "C2", "property": "relaxed structure and formation energy", "method": {"name": "r²SCAN", "program": "dft", "known_error": "On oxides and halides in our tests, it missed measured formation enthalpies by 0.07 eV per atom and volumes by 1% on average. Its competing phases and elements may have used any of our builds. Put on one zero, their energies agreed within 0.13 meV per atom in nine of ten, but about one magnetic run in fifty ended in another state."}, "notes": ["A learned potential took the relaxation's first steps, and DFT finished it. No distortion of lower symmetry was looked for, except any that an order of spins or orbitals brings, so the crystal may be unstable against one.", "The hull is built from a list of measured and predicted phases of these elements, in the same method. Most of those were relaxed by a learned potential and then loosely by DFT, which in a few left the potential's cell as it was.", "In our tests the cohesive energies of 22 transition metals missed by 0.4 eV per atom on average, and a compound carries its elements' errors in proportion.", "The states at the Fermi level are averaged over about 0.1 eV.", "A label such as Li1 counts that element's sites, in the structure's order.", "The formation energy is relative to bcc Li, fcc Pd (ferromagnetic in r²SCAN, unlike the real metal; the moments lower that metal by about 10 meV per Pd atom), α-Ga and O₂ molecules.", "Our list of phases has no other structure of this formula, so none was compared.", "Without a U, r²SCAN can turn an insulating oxide or halide with moments into a metal.", "r²SCAN can give a metal moments that are too large, or that the real one lacks, and can choose the wrong order."], "values": {"formation_energy_eV_per_atom": -1.667, "energy_above_hull_meV_per_atom": 48, "cohesive_energy_eV_per_atom": 4.19, "band_gap_eV": 0.0, "states_at_fermi_level_per_eV_per_atom": 0.37, "unenhanced_sommerfeld_coefficient_mJ_per_K2_per_mol_of_atoms": 0.86, "density_g_per_cm3": 4.72, "volume_Å3_per_atom": 8.79, "magnetic_order": "ferromagnetic", "kind_of_order_is_decided_in_this_method": true, "net_moment_μB_per_formula_unit": 1.0, "dimensions_of_bonding": 3, "is_polar": true, "nearest_neighbours_Å": {"Pd–O": 1.97, "Ga–O": 1.98, "Li–O": 2.04}, "neighbours": {"Li1, Li2, Li3 and Li4": "6 O at 2.04 to 2.19 Å [LiO₆ octahedron, angles 84 to 97°]", "Pd": "6 O (2 at 1.97, 2 at 1.98 and 2 at 1.99 Å) [PdO₆ octahedron, angles 85 to 92°]", "Ga": "6 O (4 at 1.98 and 2 at 1.99 Å) [GaO₆ octahedron, angles 84 to 92°]", "O1, O2 and O3": "1 Ga at 1.98 to 1.99 Å, 1 Pd at 1.97 to 1.99 Å and 4 Li at 2.04 to 2.19 Å"}, "shortest_distances_of_other_pairs_Å": {"Li–Li": 2.79, "Li–Pd": 2.89, "Li–Ga": 2.9, "Pd–Ga": 2.93}, "lowest_mixture_of_other_formulas": [{"formula": "Li2PdO3", "space_group": "C2/m", "share_of_atoms": 0.5, "formation_energy_eV_per_atom": -1.443, "structure_is_from": "the Materials Project"}, {"formula": "LiGaO2", "space_group": "Pna2_1", "share_of_atoms": 0.333, "formation_energy_eV_per_atom": -2.217, "structure_is_from": "the Materials Project"}, {"formula": "Li2O2", "space_group": "P6_3/mmc", "share_of_atoms": 0.167, "formation_energy_eV_per_atom": -1.528, "structure_is_from": "the Materials Project"}], "energy_above_that_mixture_meV_per_atom": 48}, "structure": {"cell": {"a": 5.069, "b": 8.794, "c": 5.03, "beta": 109.82}, "sites": [["Li", "2a", 0, 0, 0], ["Li", "2a", 0, 0.3169, 0], ["Li", "2a", 0, 0.6514, 0], ["Li", "2b", 0, 0.1575, 0.5], ["Pd", "2b", 0, 0.49, 0.5], ["Ga", "2b", 0, 0.8231, 0.5], ["O", "4c", 0.228, 0.6571, 0.7342], ["O", "4c", 0.2473, 0.8329, 0.2677], ["O", "4c", 0.2469, 0.4822, 0.2681]], "relaxed_in": "r²SCAN", "before_relaxation": {"source": "a calculated one from the Open Quantum Materials Database", "space_group": "C2", "cell": {"a": 5.082, "b": 8.818, "c": 5.026, "beta": 110.04}, "sites": [["Li", "2a", 0, 0, 0], ["Li", "2a", 0, 0.3179, 0], ["Li", "2a", 0, 0.655, 0], ["Li", "2b", 0, 0.1587, 0.5], ["Pd", "2b", 0, 0.4912, 0.5], ["Ga", "2b", 0, 0.8238, 0.5], ["O", "4c", 0.2319, 0.6588, 0.7382], ["O", "4c", 0.2454, 0.8318, 0.2638], ["O", "4c", 0.2474, 0.484, 0.2647]]}}, "notes_on_the_results": {"notes": ["Through their 6 O, Li1 to Li3 each share edges with 8 Li, 2 Pd and 2 Ga, and corners with 2 Li (Li–O–Li 174°), 2 Pd and 2 Ga. Through its 6 O, Li4 shares edges with 6 Li, 3 Pd and 3 Ga, and corners with 6 Li (Li–O–Li 174°). Through its 6 O, Pd shares edges with 9 Li and 3 Ga, and corners with 6 Li. Through its 6 O, Ga shares edges with 9 Li and 3 Pd, and corners with 6 Li.", "Its Fermi level lies about 0.4 eV below a gap of about 2.0 eV, with 1 hole between them for every 12 atoms."]}, "run_times": {"relaxation_and_ground_state": ["The learned potential PET-MAD, first guess at the structure, which DFT may not use (12 atoms): 9 s on 4 vCPUs (Intel Xeon).", "r²SCAN single point, 2 runs (12 atoms): 8 s (84 k-points, spin-polarised) and 8 s (294 k-points, light settings) on 4 vCPUs (AMD EPYC).", "r²SCAN single point, 15 runs (spin-polarised): from 7 s (12 atoms, 294 k-points, light settings) to 54 s (24 atoms, 432 k-points) on 16 vCPUs (Intel Xeon), summing to 5.4 min.", "r²SCAN relaxation, 6 runs (spin-polarised): from 21 s (12 atoms, 360 k-points, 6 steps) to 3.7 min (48 atoms, 320 k-points, 2 steps) on 16 vCPUs, summing to 10 min.", "r²SCAN single point with band energies, 3 runs (12 atoms, 1,280 k-points, spin-polarised): from 29 s (bands at 27 k-points) to 52 s (bands at 631 k-points) on 16 vCPUs (Intel Xeon), summing to 2.1 min.", "Together these used 4.8 vCPU-hours."]}}